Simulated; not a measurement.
{"formula": "WPt", "space_group": "Pmma", "property": "phonon-limited electrical resistivity", "method": {"name": "Harmonic phonons and their coupling to the electrons by linear response in r²SCAN, without spin–orbit coupling, and then the Boltzmann equation, whose result our own script scales to the converged plasma energy", "program": "dft", "known_error": "In our tests it gave 0.35 to 1.6 times the measured resistivities of 37 compounds, and typically 0.85 times."}, "notes": ["Its metals are perfectly ordered here, and a real alloy of them may not be. The resistivity is the ordered model's. Scattering by disorder is left out, and can far outweigh the phonons', so the disordered alloy's may be many times higher.", "The mesh of phonons stands for a supercell 13 Å wide. The electrons' smearing of 0.4 eV, with which the phonons were calculated, can hide a weak charge-density wave. For the sums over the Fermi surface, the phonons and their coupling were interpolated onto a much denser mesh.", "The resistivity that is given without an axis is the inverse of the conductivity's mean over directions, the mean free path is a mean too, and the plasma energy a root mean square.", "Spin–orbit coupling is left out, which may matter with W and Pt.", "In our tests on 20 superconductors, λ in r²SCAN was typically 1.5 times the value inferred from experiment."], "caution": "Some of these results are doubtful; see the notes after them.", "values": {"resistivity_300K_microohm_cm": 16, "resistivity_by_axis_300K_microohm_cm": {"a": 14, "b": 12, "c": 37}, "resistivity_rise_300K_percent_per_K": 0.36, "resistivity_77K_microohm_cm": 2.5, "resistivity_of_8nm_wire_along_best_of_three_axes_300K_microohm_cm": 15, "current_weighted_mean_free_path_300K_nm": 7.3, "drude_lifetime_300K_fs": 11, "electronic_thermal_conductivity_by_wiedemann_franz_300K_W_per_m_K": 45, "plasma_energy_eV": 5.2, "plasma_energy_by_axis_eV": {"a": 5.3, "b": 6.6, "c": 3.1}, "root_mean_square_fermi_speed_1e6_m_per_s": 0.52, "states_of_both_spins_at_fermi_level_per_eV_per_atom": 0.59, "electron_phonon_coupling_lambda": 0.34, "transport_electron_phonon_coupling": 0.4, "phonon_energy_below_which_half_of_the_transport_coupling_lies_meV": 17, "phonon_energy_below_which_half_of_the_resistivity_at_77K_lies_meV": 16}, "structure": {"cell": {"a": 4.485, "b": 2.74, "c": 4.963}, "sites": [["W", "2e", 0.25, 0, 0.1626], ["Pt", "2f", 0.25, 0.5, 0.6626]], "relaxed_in": "r²SCAN", "starting_structure": "a calculated one from the Alexandria database"}, "ground_state": {"method": "r²SCAN", "program": "dft", "energy_above_hull_meV_per_atom": 18, "magnetic_order": "none"}, "notes_on_the_results": {"notes": ["In μΩ cm, the resistivity is 1207 times the transport coupling, λ_tr, over the square of the plasma energy in eV, times 0.96 for how fully 300 K excites the phonons, and times 0.95 for the rest: the current favours the states that scatter least, and the bands change within kT of the Fermi level. The rise with temperature and the value at 77 K are by Ziman's formula, which at 77 K lay 10 to 80% above the full Boltzmann equation in our tests.", "The wire is a square one along b, the best of three directions at right angles, whose walls scatter every electron diffusely. Wires in other directions may differ: in our two tests on cubic metals, they gave up to 7% more in NiAl, and about twice as much in ReO₃.", "The mean free path isn't scaled to the converged plasma energy, and its convergence with the mesh for the Fermi surface wasn't checked. With an eighth of the points on the mesh for the Fermi surface, the resistivity comes out 1% lower, and changes by up to 3% along single directions, and the wire's differs by 3%. The full mesh's density of states is within 3% of the converged one. The phonons' own mesh wasn't refined. The phonons were calculated directly at none of the wavevectors that would double the primitive cell, so an instability there could be missed."]}, "run_times": {"this_property": ["r²SCAN single point (4 atoms, 144 k-points): 2 s on 4 vCPUs (AMD EPYC 9R45).", "r²SCAN relaxation (4 atoms, 600 k-points, 4 steps): 19 s on 4 vCPUs (Intel Xeon Platinum 8488C).", "r²SCAN relaxation (4 atoms, 3,520 k-points, 4 steps): 15 s on 16 vCPUs (Intel Xeon).", "r²SCAN DFPT electron–phonon coupling with its ground state, Boltzmann resistivity and Eliashberg equations (4 atoms, 360 k-points, 45-point q-mesh, 9,720-point fine k- and q-mesh): 9.7 min on 60 vCPUs (Intel Xeon).", "Together these used 9.7 vCPU-hours."]}}